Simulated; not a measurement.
{"material": "amorphous Zr₆₂Ti₃₈ oxide", "family": "optical oxide films and glasses", "design": {"base": "Zr", "second": "Ti", "second_percent": 38, "third": null, "third_percent": 0, "fourth": null, "fourth_percent": 0}, "nominal_atomic_percent": {"O": 66.67, "Ti": 12.67, "Zr": 20.67}, "method": "One cell of this glass, which learned potentials quenched from the melt and DFT then relaxed. One cell's values scatter about the glass's. Springs kept the hot anions from pairing. So fast a quench leaves more disorder than a real glass has, and the composition may really crystallise or unmix. VASP then calculated the cells in r²SCAN+rVV10 at one k-point, without spin. A learned potential proposes how the ions follow a strain or a field, and directions in which it slides are pinned. That can leave one cell's modulus a fifth too high. The moduli are Voigt's averages, an upper bound. Neighbours are counted within 1.32 times the cation's usual distance to its three nearest anions, and their means are over the cations. The mean bond length averages each kind of bond's median. The formation energy is from the elements' crystals and molecules, with no correction. The electrons' responses are plain r²SCAN's. The spectrum is of independent electrons on a finer mesh, with the empty bands raised by HSE06's shift. Tauc's line is fitted where α is 30,000 to 200,000 per cm, and no gap is given where it ends well below the cells' lowest transitions. The index is at 633 nm, from ε∞ in a finite field, with that spectrum's dispersion.", "check_against_measurements": {"summary": "Against measurements on dense films and bulk glasses of oxides and oxynitrides, this method's mean error, and its root-mean-square error in a change, were: density 1% low and 5% (45 cases); Young's modulus 18% low and 21% (29 cases); index 1% high and 3% (34 cases); dielectric constant κ 3% low and 37% (76 cases); Tauc gap 13% low and 23% (31 cases, and 1 with no value). Over amorphous materials of all sorts, they were 1% high and 2% for 50 bond lengths, and 1% high and 13% for 53 coordination numbers. No formation energy or thermal conductivity was compared.", "properties": {"density": {"bar": "met", "least_change_taken_as_resolved": "12%"}, "Young's modulus": {"bar": "missed, with an error in a change of 21% (23% among films), against a bar of 11% and 64% for predicting no change", "least_change_taken_as_resolved": "26%"}, "refractive index": {"bar": "missed, with an error in a change of 4.1% among films, against a bar of 3.5% and 19% for predicting no change", "least_change_taken_as_resolved": "7%"}, "dielectric constant κ": {"bar": "missed, with an error in a change of 37% (45% among films), against a bar of 15% and 90% for predicting no change", "least_change_taken_as_resolved": "57%"}, "Tauc gap": {"bar": "missed, with an error in a change of 23%, against a bar of 9% and 39% for predicting no change", "least_change_taken_as_resolved": "26%"}, "mean bond length": {"bar": "missed, with an error in a change of 2.7% among films, against a bar of 2% and 22% for predicting no change", "least_change_taken_as_resolved": "4%"}, "mean coordination number": {"bar": "missed, with an error in a change of 13% (15% among films), against a bar of 10% and 69% for predicting no change", "least_change_taken_as_resolved": "17%"}}}, "known_limit": "In the comparison with measurements, five of nine films with much La or Zr had a calculated κ of 1.6 to 1.8 times the measured one, though two of LaLuO₃ had a third too little. So a rise in κ that comes from adding either may not be real.", "atoms_in_the_cell": {"O": 68, "Ti": 13, "Zr": 21}, "density_g_per_cm3": 5.024, "youngs_modulus_gpa": 136.306, "mean_coordination": 6.324, "mean_bond_length_angstrom": 2.069, "formation_energy_ev_per_atom": -3.538, "bulk_modulus_gpa": 133.503, "shear_modulus_gpa": 51.249, "failures": [], "structure_from_the_learned_potential": {"cubic_cell_side_angstrom": 10.626, "positions_angstrom": {"O": [[5.886, 3.099, 2.072], [10.045, 0.937, 8.814], [7.86, 2.424, 5.628], [2.905, 9.086, 6.242], [3.382, 6.942, 0.102], [1.447, 6.752, 2.28], [4.743, 1.34, 7.839], [3.961, 9.263, 9.103], [8.507, 6.308, 9.723], [0.121, 8.931, 1.203], [10.374, 6.141, 4.76], [2.837, 2.167, 9.629], [7.684, 10.521, 7.038], [1.554, 4.298, 5.367], [1.591, 9.066, 9.797], [0.883, 1.444, 3.727], [2.854, 7.091, 8.057], [2.094, 0.199, 8.105], [2.866, 3.347, 7.299], [5.79, 4.091, 4.447], [3.636, 10.544, 3.875], [6.926, 6.014, 7.576], [6.658, 6.863, 4.492], [5.31, 5.618, 1.76], [6.186, 0.685, 2.354], [0.201, 4.638, 0.767], [6.542, 9.077, 3.214], [3.61, 2.739, 3.602], [5.333, 9.044, 5.742], [4.435, 7.892, 3.132], [10.224, 2.171, 1.031], [8.95, 8.193, 4.236], [1.226, 3.931, 2.834], [8.337, 2.223, 2.874], [4.525, 5.957, 6.154], [9.81, 10.598, 2.932], [8.453, 3.753, 0.036], [7.325, 2.147, 9.113], [8.018, 0.753, 0.475], [10.12, 10.27, 5.74], [8.126, 8.203, 1.404], [0.374, 6.877, 10.291], [1.378, 9.008, 3.939], [4.684, 0.53, 0.406], [5.376, 3.5, 10.044], [0.453, 8.489, 7.332], [8.887, 4.205, 8.038], [2.778, 9.355, 1.374], [5.557, 1.239, 5.432], [0.564, 5.311, 7.626], [6.384, 8.466, 8.729], [8.335, 5.621, 2.6], [8.116, 5.128, 5.587], [5.887, 3.746, 7.386], [10.463, 2.352, 6.44], [9.827, 3.539, 4.249], [3.384, 4.808, 9.069], [7.794, 0.226, 4.329], [1.927, 1.109, 1.119], [0.518, 3.159, 9.39], [3.441, 5.51, 3.717], [5.732, 6.088, 9.842], [3.352, 4.048, 1.192], [8.498, 8.112, 6.774], [2.029, 6.83, 5.383], [5.56, 8.484, 0.832], [2.327, 1.518, 5.829], [9.006, 8.832, 9.335]], "Ti": [[9.156, 1.964, 10.154], [6.179, 5.107, 5.986], [4.162, 2.979, 8.553], [1.628, 5.628, 3.716], [1.774, 7.737, 0.727], [5.002, 7.962, 9.823], [7.763, 7.461, 8.338], [2.012, 2.735, 4.381], [4.229, 5.262, 0.001], [9.547, 7.973, 0.201], [4.495, 4.228, 2.825], [2.196, 8.723, 8.028], [8.544, 6.344, 4.256]], "Zr": [[2.534, 5.397, 7.049], [9.572, 9.947, 7.679], [3.961, 7.627, 5.039], [1.304, 1.972, 7.775], [9.557, 1.403, 4.6], [9.94, 4.33, 6.162], [6.178, 1.828, 0.523], [1.145, 10.364, 2.536], [10.215, 5.056, 9.494], [6.738, 1.67, 7.14], [7.095, 4.501, 9.092], [8.021, 10.197, 2.256], [6.555, 2.168, 3.899], [4.637, 9.833, 2.348], [7.274, 9.13, 5.312], [6.402, 7.182, 2.318], [0.232, 8.247, 5.266], [2.867, 0.075, 10.154], [3.837, 0.231, 5.921], [9.549, 3.812, 2.238], [1.583, 3.068, 0.639]]}}, "structure_relaxed_by_dft": {"cubic_cell_side_angstrom": 10.622, "positions_angstrom": {"O": [[5.868, 3.116, 2.122], [10.064, 0.974, 8.82], [7.856, 2.434, 5.623], [2.862, 9.071, 6.231], [3.414, 6.962, 0.089], [1.48, 6.722, 2.227], [4.732, 1.356, 7.821], [3.984, 9.264, 9.086], [8.545, 6.262, 9.755], [0.146, 8.884, 1.209], [10.382, 6.132, 4.692], [2.874, 2.184, 9.624], [7.691, 10.524, 7.048], [1.534, 4.271, 5.328], [1.601, 9.121, 9.795], [0.883, 1.428, 3.717], [2.821, 7.087, 8.045], [2.15, 0.215, 8.068], [2.868, 3.363, 7.29], [5.783, 4.096, 4.488], [3.612, 10.512, 3.902], [6.937, 6.013, 7.607], [6.652, 6.85, 4.519], [5.303, 5.618, 1.779], [6.175, 0.689, 2.374], [0.042, 4.63, 0.732], [6.539, 9.07, 3.245], [3.623, 2.717, 3.584], [5.313, 9.028, 5.767], [4.437, 7.888, 3.117], [10.194, 2.165, 0.965], [8.932, 8.184, 4.278], [1.25, 3.919, 2.778], [8.308, 2.133, 2.849], [4.529, 5.982, 6.149], [9.815, 10.562, 2.932], [8.144, 3.553, 0.255], [7.319, 2.119, 9.085], [7.992, 0.66, 0.452], [10.133, 10.267, 5.752], [8.141, 8.195, 1.419], [0.44, 6.893, 10.245], [1.356, 8.958, 3.905], [4.702, 0.568, 0.415], [5.372, 3.512, 10.047], [0.447, 8.499, 7.354], [8.925, 4.174, 8.121], [2.786, 9.377, 1.374], [5.554, 1.199, 5.428], [0.561, 5.364, 7.511], [6.422, 8.48, 8.752], [8.256, 5.625, 2.595], [8.138, 5.154, 5.618], [5.913, 3.757, 7.397], [10.459, 2.34, 6.414], [9.785, 3.542, 4.182], [3.441, 4.84, 9.027], [7.798, 0.213, 4.354], [1.893, 1.129, 1.095], [0.673, 3.278, 9.334], [3.425, 5.5, 3.734], [5.778, 6.11, 9.877], [3.346, 4.078, 1.175], [8.504, 8.121, 6.817], [2.02, 6.81, 5.367], [5.574, 8.508, 0.849], [2.338, 1.541, 5.817], [9.043, 8.821, 9.366]], "Ti": [[9.068, 1.879, 10.165], [6.188, 5.136, 5.987], [4.172, 3.004, 8.55], [1.594, 5.601, 3.669], [1.796, 7.76, 0.712], [5.026, 7.988, 9.837], [7.779, 7.444, 8.37], [2.017, 2.721, 4.351], [4.25, 5.278, 10.611], [9.551, 7.929, 0.22], [4.468, 4.245, 2.823], [2.193, 8.73, 8.051], [8.541, 6.341, 4.249]], "Zr": [[2.566, 5.408, 6.998], [9.571, 9.953, 7.691], [3.935, 7.644, 5.014], [1.325, 1.987, 7.752], [9.557, 1.387, 4.583], [9.942, 4.295, 6.105], [6.216, 1.886, 0.562], [1.152, 10.354, 2.529], [10.322, 5.118, 9.386], [6.725, 1.673, 7.136], [7.111, 4.489, 9.129], [8.007, 10.193, 2.29], [6.529, 2.16, 3.925], [4.63, 9.85, 2.36], [7.257, 9.127, 5.342], [6.4, 7.182, 2.33], [0.249, 8.232, 5.284], [2.911, 0.121, 10.151], [3.817, 0.22, 5.979], [9.393, 3.793, 2.15], [1.555, 3.091, 0.651]]}}, "run_times": ["melt and quench on the learned potential PET-MAD-S 1.6 (with VASP's single points, to correct its pressure), 4 runs (99 to 102 atoms): 5,286 to 8,574 s each on 4 vCPUs (AMD EPYC).", "r²SCAN+rVV10 relaxation in VASP, 6 runs (99 to 102 atoms): 542 to 1,895 s each on 16 vCPUs (AMD EPYC, Intel Xeon).", "r²SCAN response to a field in VASP, 4 runs (102 atoms): 1,405 to 2,156 s each on 16 vCPUs (AMD EPYC, Intel Xeon).", "r²SCAN+rVV10 force constants in VASP, 4 runs (102 atoms): 438 to 1,216 s each on 16 vCPUs (AMD EPYC, Intel Xeon).", "r²SCAN+rVV10 elastic constants in VASP, 6 runs (99 to 102 atoms): 821 to 1,682 s each on 16 vCPUs (AMD EPYC, Intel Xeon).", "HSE06 levels in VASP, 4 runs (102 atoms): 192 to 439 s each on 16 vCPUs (AMD EPYC, Intel Xeon).", "r²SCAN optical spectrum in VASP, 4 runs (102 atoms): 630 to 1,370 s each on 16 vCPUs (AMD EPYC).", "melt and quench on the learned potential PET-MAD-S 1.6, 2 runs (102 atoms): 7,143 to 7,665 s each on 4 vCPUs (AMD EPYC)."]}